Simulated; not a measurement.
{"title": "Y dissolved in WC", "series": ["Guests in WC, on the W site", "Y in conducting carbides, on a metal's site"], "method": "Plane-wave PAW DFT in our DFT code, in a neutral periodic cell of the ideal crystal, of fixed size, at 0 K, with no zero-point energy or spin–orbit coupling. The learned potential PET-OMat-S 1.0 proposed starting structures, and gives none of the values. r²SCAN relaxed them with quicker settings: a 2×2×2 k-mesh, a smearing of 0.2 eV, coarser grids, larger cores for a host's late metals, and plane waves that fade out around 390 eV. r²SCAN's energies are single points at those structures, on a 6×6×6 mesh (interpolated from a coarser one) with that cutoff at 390 eV and a search for lower electronic and magnetic states, and are extrapolated from a smearing of 0.1 eV to none. PBEsol, RPBE and optB86b-vdW gave single points on the coarse mesh, with spin only where r²SCAN has moments and with those structures stretched to each one's own lattice, and take r²SCAN's correction for the mesh.", "definitions": "A solution energy is that of putting one guest atom in the crystal, and is positive where that costs energy. The guest comes from hexagonal close-packed Y. A removed host atom goes to a reservoir at either of two limits. Each is where the host meets that pure element (body-centred cubic W; diamond) or, if that comes first, where the other element's vacancies cost nothing. Each method has its own limits, which are named as in r²SCAN. These are outer bounds, which ignore antisites, the host's other compounds and any that the guest would form. A relaxation volume is by how much the defect would swell the crystal at a fixed shape (which the bulk modulus also assumes), from the cell's pressure. The strain energy is roughly what that swelling would take off the solution energy, and hasn't been taken off. A route's highest saddle includes the making of any vacancy, and so is its activation energy in equilibrium, along its easiest direction. Routes and sites that aren't listed aren't compared, and may be lower.", "known_errors": "These solution energies haven't been checked against measurements. In compounds, activation energies were on average 51% off the measured ones, and 9 of 10 were too high. That misses our mark for the values. In tests, a final mesh 1.6 times as dense moved 9 solution energies by 0.03 eV on average (0.9% of their size, and 0.06 eV at most). Cells of twice the size moved 15 solution energies by 0.05 eV on average (1.4% of their size, and 0.19 eV at most). VASP in our DFT code's place moved 9 solution energies by 0.01 eV on average (0.3% of their size, and 0.03 eV at most).", "doubts": ["Some of these results are doubtful; see the notes after them."], "host": {"name": "WC", "structure": "WC type", "space_group": "P-6m2 (187)", "r²SCAN lattice constants, Å": [2.913, 2.913, 2.836], "r²SCAN bulk modulus, GPa": 404, "supercell": "128 sites, at least 11.34 Å from their images", "formation energy, eV per atom": {"r²SCAN": -0.23, "PBEsol": -0.25, "RPBE": -0.2, "optB86b-vdW": -0.25}, "r²SCAN mean Bader charges, e": {"W": 1.49, "C": -1.49}, "r²SCAN chemical potentials, in eV from the pure elements'": {"W-rich": {"W": 0.0, "C": -0.46}, "C-rich": {"W": -0.46, "C": 0.0}}}, "sites": {"on the W site": {"solution energy, eV": {"against pure W": {"r²SCAN": 4.08, "PBEsol": 3.98, "RPBE": 3.92, "optB86b-vdW": 3.74}, "W-rich": {"r²SCAN": 4.08, "PBEsol": 3.98, "RPBE": 3.92, "optB86b-vdW": 3.74}, "C-rich": {"r²SCAN": 3.62, "PBEsol": 3.49, "RPBE": 3.51, "optB86b-vdW": 3.24}}, "agreement": "r²SCAN, PBEsol, RPBE and optB86b-vdW put its value against pure W from 3.74 to 4.08 eV, a spread of 8% of r²SCAN's value.", "in r²SCAN": {"guest's nearest atoms' distances, Å": {"C": [2.33, 2.33, 2.33, 2.33, 2.33, 2.33], "W": [2.86, 2.86, 2.95, 2.95, 2.95, 2.95, 2.96, 2.96]}, "guest's Bader charge, e": 1.6, "guest's Bader volume, Å³": 10.9, "guest's moment, μB": 0.08, "relaxation volume, Å³": 8.0, "those distances in the perfect crystal, Å": {"C": [2.2, 2.2, 2.2, 2.2, 2.2, 2.2], "W": [2.84, 2.84]}, "guest's distance from the site, Å": 0.0, "largest move of a host atom, Å": 0.13, "strain energy of the fixed cell, eV": 0.06, "atoms around the guest (x y z from it, Å)": "C -1.54 -0.89 1.51; C -1.54 -0.89 -1.51; C 0.00 1.78 -1.51; C 0.00 1.78 1.51; C 1.54 -0.89 -1.51; C 1.54 -0.89 1.51; W 0.00 0.00 -2.86; W 0.00 0.00 2.86; W -1.46 2.56 0.00; W -2.95 -0.01 0.00; W -1.48 -2.55 0.00; W 1.47 2.56 0.00; W 2.96 -0.01 0.00; W 1.49 -2.55 0.00"}}}, "compared": {"W-rich": {"each route's highest saddle over the guest on its lowest site, eV": {"by W vacancies": {"r²SCAN": 9.3, "PBEsol": 9.75, "RPBE": 8.83, "optB86b-vdW": 9.44}}}, "C-rich": {"each route's highest saddle over the guest on its lowest site, eV": {"by W vacancies": {"r²SCAN": 8.83, "PBEsol": 9.26, "RPBE": 8.42, "optB86b-vdW": 8.95}}}}, "notes_on_the_results": {"doubts": ["In r²SCAN the guest and a vacancy on the W sites still attract by 0.26 eV when 5.05 Å apart. If that comes from the cell's size, that site's solution, binding and activation energies are off by up to as much.", "The route by W vacancies has doubts, which its own record lists."]}, "run_times": ["r²SCAN relaxation of the perfect supercell, in our DFT code (128 atoms): 47 s on 16 vCPUs (AMD EPYC).", "r²SCAN single points at the full cutoff, on the fine mesh with a search for lower electronic states, and on the coarse mesh, in our DFT code (128 atoms): 577 s on 16 vCPUs (AMD EPYC).", "single points in PBEsol, RPBE, optB86b-vdW, in our DFT code (128 atoms): 96 s on 8 vCPUs (AMD EPYC).", "relaxations of a reference crystal or molecule in each functional, in our DFT code, 8 runs (1 to 8 atoms): 4 to 22 s each on 8 vCPUs (AMD EPYC, Intel Xeon).", "a search for single sites' forms with the learned potential PET-OMat-S 1.0, which only proposes structures (128 atoms): 75 s on 4 vCPUs (AMD EPYC).", "r²SCAN relaxations of one site, in our DFT code (128 atoms): 96 s on 8 vCPUs (Intel Xeon 6975P-C).", "r²SCAN single points at the full cutoff, on the fine mesh with a search for lower electronic states, and on the coarse mesh, in our DFT code (128 atoms): 47 s on one H100.", "single points in PBEsol, RPBE, optB86b-vdW, in our DFT code (128 atoms): 22 s on one H100."]}